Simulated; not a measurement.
{"formula": "NaLi2RhCl6", "space_group": "R3", "property": "spin–orbit splittings at the band edges", "method": {"name": "r²SCAN with spin–orbit coupling", "program": "dft", "known_error": "In our tests on 11 semiconductors with no atom heavier than tellurium, r²SCAN's split-off energies were typically 5% under the measured ones (in Carrier and Wei, arXiv:cond-mat/0403409), while its gaps are usually too narrow, and its spin splittings have had only one test against measurement (Sakano et al., arXiv:1205.3005)."}, "notes": ["The bands, and so the gap, were made self-consistent with spin–orbit coupling, with no atom moved.", "Coordinates of k are in the reciprocal axes of the conventional cell.", "The remaining notes are on the crystal's structure and ground state.", "In our tests on compounds of Rh, Ir, Pd, Pt or Au with oxygen or a halogen, the gap in r²SCAN was typically 30 to 50% narrower than HSE06's, which may itself be too wide."], "values": {"r²SCAN_gap_without_the_coupling_eV": 2.13, "r²SCAN_gap_with_the_coupling_eV": 2.11, "valence_top_at": "near k = (0.12, 0.38, 1)", "conduction_bottom_at": "near k = (0.17, 0.25, 1.04)", "valence_spin_splitting_meV": 7, "valence_spin_splitting_coefficient_α_eV_Å": 0.06, "conduction_spin_splitting_meV": 2}, "structure": {"cell": {"a": 6.346, "c": 17.579}, "sites": [["Na", "3a", 0, 0, 0], ["Li", "3a", 0, 0, 0.1893], ["Li", "3a", 0, 0, 0.7047], ["Rh", "3a", 0, 0, 0.5127], ["Cl", "9b", 0.0249, 0.3509, 0.1046], ["Cl", "9b", 0.0511, 0.6893, 0.2599]], "relaxed_in": "r²SCAN", "starting_structure": "a calculated one from the Alexandria database"}, "ground_state": {"method": "r²SCAN", "program": "dft", "energy_above_hull_meV_per_atom": 34, "magnetic_order": "none"}, "notes_on_the_results": {"notes": ["Without the coupling, neither edge is a threefold level that lies clear of the other bands, so no split-off energy is given.", "Spins at the valence edge: the band's two branches lie 7.1 meV apart. The edge lies 0.143 Å⁻¹ from the zone-boundary point k = (0, 0.5, 1), where time reversal makes them meet, and under 1 meV higher than the band there. Near that point they part by 2αk, with a linear coefficient α of 0.06 eV Å roughly along [3 2 0], under 0.05 along [1 −2 2], and next to nothing at right angles to both. The spins mix Rashba's pattern with Dresselhaus's. Their component along any one axis makes up at most 84% of their squared length, with each direction of k weighted by its splitting squared. The points that are equivalent to it, or nearly, have other axes, and over them all the share is 39%. Rashba's pattern makes up 25% of the spins' squared length, with the same weights.", "Spins at the conduction edge: the band's two branches lie 2.3 meV apart. The edge is a valley away from the k-points at which time reversal makes them meet, so it has no linear coefficient."]}, "run_times": {"this_property": ["r²SCAN+SOC single point with band energies (10 atoms, 4×4×4 k-mesh, with a search for the band edges over many further k-points): 26 s on 16 vCPUs (Intel Xeon)."]}}